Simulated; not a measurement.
{"material": "amorphous SiO₂/largely crystalline HfO₂ with an oxide layer of 75% Sm and 25% P", "family": "dipole layers between amorphous silica and largely crystalline hafnia", "design": {"dopant": "Sm", "codopant": "P", "share": 25}, "added_cations_1e14_per_cm2": {"P": 1.81, "Sm": 5.44}, "method": "Learned potentials made this structure. NEP89 quenched the two films, and PET-MAD relaxed them, and then, with every mass set to 25 u, melted the middle of the stack at 5000 K, held it at 3200 K for 4.5 ps, cooled it to 1400 K in 9 ps and then to 100 K, and relaxed it. r²SCAN in our DFT code at 500 eV (PAW, Γ point, dipole correction) then relaxed it for up to 12 steps, towards 0.12 eV/Å. Atoms tagged 0 stayed where the potentials put them, and those tagged 2 moved as one body. The undoped stacks' and crystalline oxides' values were calculated beforehand in our DFT code, with the same PAW files. A threshold shift is the vacuum step of a blank, which is the same stack with a layer of HfO₂, less this stack's. The learned potential is poor for open 4f shells, so it melted Y in place of Sm, and only the DFT relaxation tells the two apart. There Sm is trivalent, with its 4f electrons held in the core, so their levels are left out of the gap. In trials with P alone, no chain of bonds joined the silica to the hafnia in 3 of 16 cells. The shift of such a cell is that of two separate faces with the oxide between them, and not of a bonded gate stack.", "check_against_measurements": "This method missed its check: for six elements, differences between mean shifts were 0.32 V off, where 0.25 was allowed and predicting no change gives 0.44. That supports a large change's direction, and not its size. The other quantities are unchecked. No measured shift was compared for P. No measured shift was compared for Sm.", "limits": "There is no silicon channel, gate metal or fixed charge, and the layer was put at the interface by hand. The potentials have no explicit long-range electrostatics. PET-MAD's energies favour large dipoles more than r²SCAN's do, so it probably exaggerates differences between layers. The slab's free faces can set its gap. The melt's height is fixed by an assumed volume for each oxide, which the added thickness mostly repeats.", "note": "This is one small glass. Its step scatters from glass to glass by 0.6 to 1.2 V, depending on the layer, so only the mean of many is a prediction. A state's shares are as our DFT code divides it among the atoms, and another division would give other shares.", "caution": "Some of these results are doubtful; see the notes after them.", "zero_of_the_shifts": "The blank only adds HfO₂ to HfO₂, which should shift nothing, yet its vacuum step lies 0.26 ± 0.05 V from that of the stack with no layer, for an unknown cause. So the zero of these shifts is unsure by about that much, and those from the blank were mostly more negative than the measured ones.", "threshold_shift_of_all_cells_V": {"mean": -0.531, "standard_error": 0.08, "cells": 126, "mean_from_the_stack_with_no_layer": -0.278}, "r2SCAN": {"vacuum_step_hafnia_less_silica_eV": -1.599, "slab_gap_eV": 4.495, "highest_filled_state_shares": {"O": 0.95, "Si": 0.01, "Hf": 0.02, "Sm": 0.02, "P": 0.0}, "lowest_empty_state_shares": {"O": 0.39, "Si": 0.0, "Hf": 0.6, "Sm": 0.0, "P": 0.0}, "threshold_shift_V": -0.045, "largest_force_left_eV_per_angstrom": 0.092, "dopants": {"P": {"effective_coordination_number": 3.91, "oxygen_bond_angstrom": 1.535, "share_of_its_oxygens_on_Si": 0.12, "share_of_its_oxygens_on_Hf": 0.38}, "Sm": {"effective_coordination_number": 5.48, "oxygen_bond_angstrom": 2.332, "share_of_its_oxygens_on_Si": 0.44, "share_of_its_oxygens_on_Hf": 0.44}}, "Si_O_Si_bridges": 42, "oxygens_on_one_Si": 12, "O_O_bonds": 0}, "structure_from_the_learned_potentials": {"cell_angstrom": [10.5, 10.5, 29.0], "elements": "O O O O O O Si Si Si O O O Si O Si Si Si Si O O O O O Si O O O Si O O Si O O O Si O O O Si O O Si O O O O O Si Si O Si O O O O O Si O O Si O Si O Si Si Si O O Si O O O O Hf Hf O Hf Hf O O Hf O O O Hf O O O O O O O Hf O Hf O O O O O Hf Hf O O O Hf Hf Hf O Hf O Hf O O O Hf O Hf O O O O O Hf O O O O O Hf O O Hf O Hf O O O Hf O O Hf Hf O O O O O Sm O O O P P O Sm Sm O O O O O O Sm Sm Sm", "tags": "1100110000001101000110000111010110110110110000010000101110000101010101111222211212222121212221212122212221121111211212122121111222121111111122121111111111111111111111", "positions_angstrom": [[10.28, 5.536, 12.474], [2.469, 7.124, 13.449], [2.245, 6.961, 5.828], [9.739, 0.756, 5.041], [0.374, 1.358, 10.716], [7.361, 10.021, 9.561], [4.377, 3.445, 6.609], [8.325, 4.834, 6.39], [2.793, 5.748, 6.756], [3.972, 4.904, 5.977], [1.731, 2.239, 8.679], [9.006, 8.667, 5.369], [7.375, 9.088, 16.664], [4.936, 6.352, 12.862], [6.05, 4.673, 8.618], [7.679, 10.427, 11.101], [5.438, 9.182, 6.446], [8.047, 7.608, 6.166], [8.058, 1.578, 6.812], [2.61, 2.526, 11.472], [4.884, 8.109, 10.149], [2.16, 9.079, 7.579], [0.265, 2.458, 6.618], [9.608, 6.411, 8.4], [4.755, 3.789, 8.17], [6.941, 3.741, 9.602], [3.995, 8.797, 12.368], [0.219, 10.276, 11.087], [3.973, 8.956, 5.77], [8.775, 3.761, 11.374], [6.451, 1.424, 6.69], [7.477, 1.523, 11.169], [1.306, 2.978, 13.79], [10.213, 9.863, 7.248], [9.926, 4.793, 11.012], [0.723, 4.002, 10.453], [1.187, 9.284, 5.171], [5.516, 5.944, 9.387], [2.727, 2.497, 13.144], [9.506, 5.06, 7.502], [9.507, 5.964, 9.959], [3.65, 7.107, 12.346], [5.422, 9.258, 8.089], [1.712, 4.614, 7.228], [3.032, 2.526, 6.496], [6.487, 8.022, 6.039], [5.645, 2.652, 5.978], [4.139, 6.784, 9.527], [9.346, 2.083, 5.952], [3.34, 6.514, 8.069], [2.411, 8.58, 6.043], [6.914, 4.845, 7.236], [6.549, 9.547, 11.945], [8.411, 7.38, 7.775], [0.583, 9.447, 9.725], [9.164, 9.998, 11.497], [1.42, 2.518, 10.314], [0.404, 7.352, 8.172], [8.251, 6.157, 5.453], [1.647, 2.975, 7.25], [6.047, 0.08, 5.886], [5.091, 9.274, 11.253], [5.942, 1.275, 8.223], [7.299, 3.135, 11.07], [10.173, 9.781, 5.627], [5.876, 10.435, 9.059], [8.738, 3.546, 5.468], [4.863, 0.105, 10.332], [0.667, 8.96, 8.192], [6.248, 3.568, 12.164], [1.1, 9.865, 12.344], [3.277, 1.118, 13.762], [7.996, 5.726, 13.712], [1.907, 4.322, 22.426], [8.904, 4.316, 22.432], [0.156, 0.181, 22.135], [0.161, 6.906, 23.528], [7.153, 7.724, 19.93], [5.307, 6.791, 20.11], [7.159, 5.431, 22.148], [8.952, 0.084, 18.661], [7.159, 0.182, 22.142], [5.41, 5.762, 23.959], [0.14, 2.902, 21.944], [3.657, 1.653, 23.527], [9.05, 6.802, 20.061], [1.906, 0.513, 23.945], [10.022, 4.562, 14.726], [5.404, 2.95, 23.912], [5.918, 9.765, 16.545], [1.916, 8.206, 23.891], [3.675, 8.155, 21.939], [0.152, 1.654, 23.527], [3.677, 3.732, 13.886], [3.666, 6.908, 23.527], [8.799, 4.057, 20.111], [8.911, 8.203, 23.905], [8.326, 4.272, 16.81], [1.912, 5.766, 23.951], [1.899, 2.952, 23.894], [5.411, 9.567, 22.423], [0.253, 8.019, 19.849], [8.907, 0.507, 23.952], [3.66, 0.182, 22.133], [5.416, 8.204, 23.902], [7.071, 2.49, 19.886], [5.353, 10.458, 18.44], [5.41, 4.317, 22.435], [1.977, 4.568, 16.291], [3.631, 2.553, 19.791], [1.912, 1.469, 19.564], [5.263, 5.346, 18.686], [5.402, 0.507, 23.95], [8.958, 1.554, 20.134], [1.903, 9.201, 20.377], [7.155, 1.654, 23.534], [10.222, 6.947, 14.456], [8.906, 9.567, 22.425], [5.398, 4.044, 20.297], [8.914, 5.76, 23.956], [3.665, 2.903, 21.946], [7.158, 1.02, 18.448], [3.663, 5.43, 22.143], [1.891, 0.174, 17.698], [5.418, 9.267, 20.167], [5.31, 1.455, 20.089], [6.465, 2.976, 15.544], [8.898, 2.951, 23.91], [7.153, 2.9, 21.949], [1.909, 9.571, 22.419], [0.227, 9.358, 18.297], [0.157, 5.428, 22.142], [3.552, 7.999, 19.784], [0.116, 6.629, 17.933], [0.194, 2.613, 19.767], [0.19, 4.033, 18.251], [1.513, 9.543, 15.961], [8.967, 9.324, 20.31], [1.957, 5.282, 18.426], [7.158, 6.116, 18.568], [0.155, 8.153, 21.942], [7.163, 6.907, 23.534], [9.042, 5.395, 18.6], [7.165, 8.152, 21.944], [5.805, 5.103, 16.476], [3.636, 6.504, 18.21], [10.374, 1.442, 17.979], [8.71, 10.086, 16.586], [1.748, 5.133, 14.168], [7.977, 7.746, 16.069], [7.367, 8.937, 18.358], [1.909, 4.017, 20.204], [6.825, 3.93, 16.666], [9.474, 5.73, 13.882], [1.917, 1.73, 16.398], [3.687, 2.877, 16.198], [10.157, 8.27, 16.278], [3.991, 1.371, 17.872], [1.833, 6.715, 19.903], [3.638, 3.942, 18.267], [6.428, 3.477, 18.115], [3.173, 6.527, 10.848], [3.48, 9.399, 18.291], [5.924, 4.763, 13.779], [0.195, 3.003, 16.196], [2.417, 9.625, 13.906]]}, "structure_after_r2SCAN": {"cell_angstrom": [10.5, 10.5, 29.0], "elements": "O O O O O O Si Si Si O O O Si O Si Si Si Si O O O O O Si O O O Si O O Si O O O Si O O O Si O O Si O O O O O Si Si O Si O O O O O Si O O Si O Si O Si Si Si O O Si O O O O Hf Hf O Hf Hf O O Hf O O O Hf O O O O O O O Hf O Hf O O O O O Hf Hf O O O Hf Hf Hf O Hf O Hf O O O Hf O Hf O O O O O Hf O O O O O Hf O O Hf O Hf O O O Hf O O Hf Hf O O O O O Sm O O O P P O Sm Sm O O O O O O Sm Sm Sm", "tags": "1100110000001101000110000111010110110110110000010000101110000101010101111222211212222121212221212122212221121111211212122121111222121111111122121111111111111111111111", "positions_angstrom": [[10.224, 5.464, 12.293], [2.292, 7.226, 13.352], [2.245, 6.961, 5.828], [9.739, 0.756, 5.041], [0.203, 1.362, 10.613], [7.329, 10.005, 9.576], [4.377, 3.445, 6.609], [8.325, 4.834, 6.39], [2.793, 5.748, 6.756], [3.972, 4.904, 5.977], [1.731, 2.239, 8.679], [9.006, 8.667, 5.369], [6.68, 8.841, 16.283], [4.77, 6.499, 12.773], [6.05, 4.673, 8.618], [7.614, 10.394, 11.122], [5.438, 9.182, 6.446], [8.047, 7.608, 6.166], [8.058, 1.578, 6.812], [2.496, 2.456, 11.356], [4.86, 8.1, 10.142], [2.16, 9.079, 7.579], [0.265, 2.458, 6.618], [9.608, 6.411, 8.4], [4.755, 3.789, 8.17], [6.937, 3.7, 9.561], [3.841, 8.888, 12.276], [0.129, 10.294, 11.049], [3.973, 8.956, 5.77], [8.717, 3.674, 11.33], [6.451, 1.424, 6.69], [7.398, 1.484, 11.199], [1.105, 2.905, 13.632], [10.213, 9.863, 7.248], [9.826, 4.711, 10.875], [0.628, 3.968, 10.303], [1.187, 9.284, 5.171], [5.482, 5.911, 9.427], [2.566, 2.534, 12.992], [9.506, 5.06, 7.502], [9.391, 5.945, 9.924], [3.47, 7.222, 12.255], [5.422, 9.258, 8.089], [1.712, 4.614, 7.228], [3.032, 2.526, 6.496], [6.487, 8.022, 6.039], [5.645, 2.652, 5.978], [4.115, 6.78, 9.521], [9.346, 2.083, 5.952], [3.34, 6.514, 8.069], [2.411, 8.58, 6.043], [6.914, 4.845, 7.236], [6.47, 9.527, 11.954], [8.411, 7.38, 7.775], [0.55, 9.436, 9.727], [9.1, 9.958, 11.511], [1.3, 2.479, 10.236], [0.404, 7.352, 8.172], [8.251, 6.157, 5.453], [1.647, 2.975, 7.25], [6.047, 0.08, 5.886], [5.024, 9.281, 11.23], [5.942, 1.275, 8.223], [7.218, 3.09, 11.041], [10.173, 9.781, 5.627], [5.859, 10.439, 9.053], [8.738, 3.546, 5.468], [4.826, 0.108, 10.305], [0.667, 8.96, 8.192], [6.126, 3.55, 12.082], [1.036, 10.001, 12.316], [3.187, 1.258, 13.777], [7.814, 5.845, 13.168], [1.276, 3.966, 22.119], [8.273, 3.96, 22.125], [-0.476, -0.175, 21.827], [-0.471, 6.55, 23.22], [6.55, 7.423, 19.602], [4.712, 6.457, 19.825], [6.527, 5.075, 21.84], [8.325, -0.216, 18.348], [6.527, -0.174, 21.834], [4.778, 5.406, 23.651], [-0.492, 2.546, 21.636], [3.025, 1.297, 23.22], [8.422, 6.454, 19.783], [1.274, 0.157, 23.637], [9.539, 4.435, 14.415], [4.773, 2.594, 23.604], [5.22, 9.534, 16.194], [1.284, 7.85, 23.583], [3.043, 7.799, 21.632], [-0.48, 1.298, 23.219], [3.423, 3.843, 13.634], [3.034, 6.552, 23.219], [8.189, 3.714, 19.808], [8.28, 7.847, 23.597], [7.733, 3.956, 16.474], [1.28, 5.41, 23.643], [1.268, 2.596, 23.586], [4.779, 9.211, 22.115], [-0.376, 7.679, 19.541], [8.276, 0.152, 23.645], [3.028, -0.174, 21.825], [4.784, 7.848, 23.595], [6.461, 2.139, 19.614], [4.75, 10.122, 18.182], [4.779, 3.961, 22.128], [1.456, 4.332, 16.107], [3.036, 2.218, 19.516], [1.293, 1.156, 19.317], [4.676, 5.03, 18.416], [4.77, 0.151, 23.643], [8.349, 1.209, 19.839], [1.277, 8.864, 20.062], [6.523, 1.298, 23.227], [10.008, 6.802, 14.217], [8.275, 9.211, 22.118], [4.789, 3.702, 20.012], [8.282, 5.404, 23.649], [3.033, 2.547, 21.638], [6.529, 0.714, 18.152], [3.031, 5.074, 21.835], [1.305, -0.104, 17.494], [4.826, 8.925, 19.882], [4.709, 1.104, 19.831], [5.885, 2.505, 15.392], [8.266, 2.595, 23.603], [6.521, 2.544, 21.642], [1.277, 9.216, 22.112], [-0.412, 9.084, 18.055], [-0.475, 5.072, 21.834], [2.939, 7.655, 19.484], [-0.55, 6.35, 17.664], [-0.431, 2.297, 19.457], [-0.407, 3.737, 17.959], [0.998, 9.237, 15.813], [8.27, 8.97, 19.977], [1.379, 4.93, 18.16], [6.559, 5.831, 18.229], [-0.477, 7.797, 21.634], [6.531, 6.552, 23.226], [8.432, 5.074, 18.31], [6.533, 7.796, 21.637], [5.221, 4.703, 16.185], [3.053, 6.187, 17.919], [9.784, 1.133, 17.684], [8.023, 9.84, 16.284], [1.499, 5.176, 14.034], [7.245, 7.528, 15.594], [6.674, 8.622, 17.98], [1.286, 3.679, 19.919], [6.255, 3.536, 16.419], [9.229, 5.656, 13.552], [1.413, 1.346, 16.082], [3.294, 2.556, 15.864], [9.535, 8.052, 16.003], [3.385, 1.048, 17.66], [1.217, 6.392, 19.593], [3.066, 3.633, 18.035], [5.882, 3.183, 17.888], [3.047, 6.59, 10.772], [2.898, 9.074, 18.029], [5.748, 4.876, 13.678], [-0.29, 2.732, 15.8], [2.275, 9.652, 13.98]]}, "notes_on_the_results": {"known_limit": "Where our DFT code holds a lanthanide's 4f shell in the core, it uses pslibrary's PAW files with an added f projector. That projector was set by agreement with VASP, so a repeat in VASP isn't wholly independent. "}, "run_times": ["melt and quench of 2 cells with the learned potential PET-MAD, 64 runs (166 atoms): 2,978 to 6,451 s each on 4 vCPUs (AMD EPYC, Intel Xeon).", "r²SCAN relaxation in our DFT code, 128 runs (166 atoms): 169 to 1,270 s each on 16 vCPUs (AMD EPYC, Intel Xeon).", "HSE06 single point in our DFT code, 3 runs (166 atoms): 434 to 578 s each on 16 vCPUs (AMD EPYC)."]}